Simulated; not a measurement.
{"formula": "Y2ScZnO", "space_group": "P4/mmm", "property": "plasma frequency and Fermi velocity", "method": {"name": "r²SCAN", "program": "The DFT code and BoltzTraP2 26.3.1", "known_error": "In our tests on 28 metals, its plasma frequencies missed the measured ones by 13% in the median and were mostly too high, most of all in the magnets Fe and FeSn, at 1.7 and 2.6 times the measured."}, "notes": ["BoltzTraP2 interpolated the bands from 201 irreducible k-points. The sums over the Fermi surface are at 300 K, without spin–orbit coupling. The plasma frequency is Drude's, unscreened. All electrons are taken to have one mean free path λ, which isn't calculated. Correlations that make electrons heavier are left out."], "values": {"plasma_frequency_eV": 3.05, "rms_fermi_velocity_1e5_m_per_s": 3.94, "resistivity_times_mean_free_path_1e-16_ohm_m2": 21.1, "lowest_plasma_frequency_eV": 2.95, "highest_plasma_frequency_eV": 3.11, "resistivity_times_mean_free_path_along_best_axis_1e-16_ohm_m2": 20.7, "resistivity_times_mean_free_path_along_worst_axis_1e-16_ohm_m2": 21.9}, "structure": {"cell": {"a": 4.707, "c": 4.386}, "sites": [["Y", "2e", 0, 0.5, 0.5], ["Sc", "1a", 0, 0, 0], ["Zn", "1c", 0.5, 0.5, 0], ["O", "1b", 0, 0, 0.5]], "relaxed_in": "r²SCAN", "starting_structure": "a calculated one from the Alexandria database"}, "ground_state": {"method": "r²SCAN", "program": "dft", "energy_above_hull_meV_per_atom": 56, "magnetic_order": "none"}, "notes_on_the_results": {"notes": ["The plasma frequency is 3.11 eV in the ab plane and 2.95 along c, with a root mean square of 3.05. On their own k-mesh, these sums have 0.45 states per eV and atom at the Fermi level.", "The resistivity times λ is 20.7 × 10⁻¹⁶ Ω m² in the ab plane and 21.9 along c, with a harmonic mean of 21.1."]}, "run_times": {"this_property": ["r²SCAN single point with band energies, 3 runs (5 atoms, 432 k-points): from 9 s (bands at 80 k-points) to 19 s (bands at 320 k-points) on 4 vCPUs (AMD EPYC), summing to 42 s.", "BoltzTraP2, band interpolation and Boltzmann transport, 2 runs (5 atoms, 5 bands): 3 s (80 irreducible k-points) and 3 s (201 irreducible k-points) on 4 vCPUs (Intel Xeon).", "Together these used 3.2 vCPU-minutes."]}}